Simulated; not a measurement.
{"formula": "K2S5", "space_group": "P2_12_12_1", "property": "Bader charges", "method": {"name": "r²SCAN+rVV10, with Bader's analysis of the density", "program": "our DFT code", "known_error": "In our tests on over 100 crystals, our DFT code's and VASP's mean charges of an element differed by 0.01 e in the median, and by about 0.3 e at most, in perchlorates, where our DFT code's match a calculation with all the electrons."}, "notes": ["Sites are numbered by element in the order of the structure's list, and are given only where an element's atoms differ by 0.05 e or more.", "A Bader charge is not an oxidation state: in a salt it's usually smaller, and in an alloy it also counts how the atoms share the space.", "Our own script averages the atoms' charges, and gives any maximum of the density on a bond between two like atoms of a non-metal or metalloid to those atoms.", "The remaining notes are on the crystal's structure and ground state.", "The gap in r²SCAN+rVV10 is typically 20 to 30% too narrow, by our tests."], "caution": "The crystal's structure or ground state is in some doubt; see the notes after the results.", "structure": {"cell": {"a": 6.388, "b": 6.597, "c": 16.879}, "sites": [["K", "4a", 0.0832, 0.2466, 0.1611], ["K", "4a", 0.1148, 0.4155, 0.512], ["S", "4a", 0.0548, 0.7497, 0.159], ["S", "4a", 0.055, 0.6137, 0.801], ["S", "4a", 0.0744, 0.363, 0.8754], ["S", "4a", 0.087, 0.9175, 0.5216], ["S", "4a", 0.2462, 0.838, 0.8488]], "relaxed_in": "r²SCAN+rVV10", "starting_structure": "a calculated one from the Materials Project"}, "values": {"mean_charges_e": {"K": 0.83, "S": -0.33}, "charges_of_unlike_sites_e": {"S1": -0.59, "S2": -0.08, "S3": -0.17, "S4": -0.61, "S5": -0.2}, "mean_basin_volumes_Å3": {"K": 20.8, "S": 27.2}}, "ground_state": {"method": "r²SCAN+rVV10", "program": "our DFT code", "energy_above_hull_meV_per_atom": 0, "magnetic_order": "none"}, "notes_on_the_results": {"notes": ["The remaining notes are on the crystal's structure and ground state.", "Only estimates put some other structures of this formula higher, so one may still be lower. They rest partly on a stored DFT result in our DFT code's r²SCAN, shifted by a fit to the scale of our DFT code's r²SCAN+rVV10, and partly on a structure that a learned potential relaxed, and DFT didn't."]}, "run_times": {"this_property": ["Our DFT code, r²SCAN+rVV10 single point with Bader charges (28 atoms, 60 k-points): 27 s on 16 vCPUs (AMD EPYC)."]}}